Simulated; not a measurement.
{"formula": "Rh2FeSn", "space_group": "I4/mmm", "property": "relaxed structure and ground state", "method": {"name": "RPBE", "program": "dft", "in_general": "The crystal is relaxed with density functional theory in a plane-wave PAW code, using RPBE, a GGA functional, with spin. DFT starts from a learned potential's guess (PET-MAD or PET-OMat) where that lies near the starting structure, and from the starting structure too where the guess goes far. A few collinear magnetic orders are tried wherever a moment survives, and the relaxation keeps the starting symmetry unless such an order lowers it. All this is at 0 K, for perfectly ordered crystals, without zero-point energy, spin–orbit coupling, a Hubbard U or long-range dispersion forces."}, "values": {"volume_Å3_per_atom": 15.6, "density_g_per_cm3": 10.12, "formation_energy_eV_per_atom": -0.293, "band_gap_eV": 0.0, "magnetic_order": "ferromagnetic", "net_spin_moment_μB_per_formula_unit": 3.99, "largest_atomic_spin_moment_μB": 3.22}, "structure": {"cell": {"a": 4.187, "c": 7.121}, "sites": [["Rh", "4d", 0, 0.5, 0.25], ["Fe", "2a", 0, 0, 0], ["Sn", "2b", 0, 0, 0.5]], "relaxed_in": "RPBE", "starting_structure": "a calculated one from the Materials Project", "before_relaxation": {"space_group": "I4/mmm", "cell": {"a": 4.131, "c": 7.022}, "sites": [["Rh", "4d", 0, 0.5, 0.25], ["Fe", "2a", 0, 0, 0], ["Sn", "2b", 0, 0, 0.5]]}}, "notes_on_the_results": {"notes": ["Relaxed Rh₂FeSn: space group I4/mmm, 4 atoms in the primitive cell, 15.60 Å³ per atom, 10.12 g/cm³", "Neighbours: Rh has 4 Fe at 2.75 Å, 4 Sn at 2.75 Å and 4 Rh at 2.96 Å [cuboctahedron]. Fe has 8 Rh at 2.75 Å and 4 Sn at 2.96 Å [cuboctahedron]. Sn has 8 Rh at 2.75 Å and 4 Fe at 2.96 Å [cuboctahedron].", "Formation energy: −0.293 eV per atom, from fcc Rh (space group Fm-3m), ferromagnetic bcc Fe (space group Im-3m) and grey Sn (space group Fd-3m).", "Magnetism: ferromagnetic, with a net moment of 3.99 μB per formula unit (μ₀M = 0.746 T). The moments within atomic spheres, whose radii are about 0.4 of each atom's shortest bond and so grow with it, are Rh 0.41, Fe 3.22 μB.", "This is the lowest state found from eight collinear starts. On the structure relaxed from parallel spins, rougher runs with fewer k-points give the states these energies in meV per Fe, by the share of Fe–Fe pairs that are opposed: parallel, 0; half at 4.19 Å, 1/4 at 4.63 Å and none at 7.12 Å, +56; all at 4.19 Å, half at 4.63 Å and all at 7.12 Å, +62; all at 4.19 Å, half at 4.63 Å and none at 7.12 Å, +87. With each relaxed and with the full k-points, the best other state of short period lies 83 meV per Fe higher. An order that turns over less often, as with two layers up and two down, or unevenly, as with one spin in four, lies closer to parallel spins, at +56 meV per Fe in the rougher runs, but isn't counted as the best other state. At least one more order whose period is longer than the shortest in its direction lies closer too, and isn't counted either. The list leaves out further states, from +109 up.", "Band gap (RPBE): none, so it is a metal. The density of states at the Fermi level, averaged over about 0.1 eV, is 0.47 per eV per atom. Its spin polarisation is 41%, in favour of the minority spin."]}, "run_times": {"this_calculation": ["RPBE single point, 11 runs: from 5 s (4 atoms, 144 k-points, spin-polarised) to 46 s (16 atoms, 144 k-points, spin-polarised, light settings) on 4 vCPUs, summing to 3.3 min.", "RPBE relaxation (4 atoms, 600 k-points, spin-polarised, 5 steps): 12 s on 4 vCPUs (AMD EPYC).", "RPBE relaxation, 2 runs (spin-polarised): 7 s (8 atoms, 320 k-points, 5 steps) and 13 s (4 atoms, 3,456 k-points, 4 steps) on 16 vCPUs (AMD EPYC).", "RPBE single point (4 atoms, 600 k-points, spin-polarised, light settings): 9 s on 4 vCPUs (AMD EPYC).", "RPBE single point with band energies (4 atoms, 3,456 k-points, bands at 301 k-points, spin-polarised): 20 s on 4 vCPUs (AMD EPYC).", "Together these used 21 vCPU-minutes."]}}